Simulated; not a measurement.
{"formula": "Ba3In2P4", "space_group": "C2/c", "property": "dielectric response", "method": {"name": "r²SCAN perturbation theory for the field, and r²SCAN+rVV10 finite displacements for the vibrations, at 0 K", "program": "dft", "known_error": "In our tests against measurements, in r²SCAN, electronic permittivities of main-group and closed-shell compounds were typically 4% too high (65 crystals), and static ones under 20 were 4% off (85, mostly measured at room temperature)."}, "notes": ["In our tests on crystals that have gaps under 1.5 eV and no Pb or Bi, the electronic permittivity was up to 40% off.", "The indices and the reflectance, at normal incidence, hold well below the gap and above the vibrations, and the polarisability is by Clausius and Mossotti's relation. A single permittivity is a mean over directions, and the single index and the reflectance follow from the mean electronic permittivity. The principal indices are listed lowest first, and the birefringence is their spread.", "Tensors have x along a and y in the plane of a and b, and a Born tensor is that of the atom at its site's listed position, with a row for each direction of the field. An element's sites are numbered in the structure's order.", "The listed frequencies are harmonic, at Γ and transverse, with each degenerate set given once. Stability away from Γ wasn't calculated.", "The remaining notes are on the crystal's structure and ground state.", "The gap in r²SCAN+rVV10 is typically 20 to 30% too narrow, by our tests."], "caution": "Some of these results are doubtful; see the notes after them.", "structure": {"cell": {"a": 14.012, "b": 10.871, "c": 7.07, "beta": 90.14}, "sites": [["Ba", "4e", 0, 0.0989, 0.25], ["Ba", "8f", 0.1225, 0.3705, 0.5438], ["In", "8f", 0.2037, 0.1224, 0.9158], ["P", "8f", 0.1162, 0.3253, 0.027], ["P", "8f", 0.1581, 0.0854, 0.568]], "relaxed_in": "r²SCAN+rVV10", "starting_structure": "a calculated one from the Materials Project"}, "values": {"static_permittivity": 18.2, "electronic_permittivity": 8.46, "ionic_permittivity": 9.7, "refractive_index": 2.91, "principal_refractive_indices": [2.799, 2.897, 3.025], "birefringence": 0.225, "reflectance_below_the_gap": 0.238, "electronic_polarisability_Å3_per_formula_unit": 45.8, "static_permittivity_tensor": [[16.4, 0, 1.2], [0, 17.6, 0], [1.2, 0, 20.5]], "electronic_permittivity_tensor": [[7.95, 0, 0.22], [0, 9.15, 0], [0.22, 0, 8.28]], "born_charges_e": [{"site": "Ba1", "mean": 2.72, "tensor": [[3.65, 0, -0.05], [0, 2.0, 0], [0.52, 0, 2.51]]}, {"site": "Ba2", "mean": 2.76, "tensor": [[2.66, 0.28, -0.02], [0.34, 3.23, -0.12], [-0.15, -0.27, 2.39]]}, {"site": "In", "mean": 2.32, "tensor": [[1.79, 0.16, 0.24], [0.6, 2.75, 0.49], [0.15, -0.15, 2.43]]}, {"site": "P1", "mean": -3.22, "tensor": [[-3.43, 0.07, 0.1], [-0.1, -3.51, -0.27], [0.08, -0.25, -2.72]]}, {"site": "P2", "mean": -3.23, "tensor": [[-2.85, -0.01, -0.28], [-0.1, -3.47, -0.23], [-0.34, -0.19, -3.36]]}], "infrared_active_frequencies_cm-1": [52, 53, 67, 72, 76, 76, 83, 95, 112, 113, 119, 123, 153, 164, 192, 196, 226, 234, 246, 254, 266, 281, 301, 320], "permittivity_that_each_adds": [1.58, 0.03, 0.11, 0.0, 0.17, 0.02, 0.08, 0.38, 0.01, 0.81, 0.66, 0.14, 1.24, 0.0, 0.98, 0.36, 1.47, 0.27, 0.93, 0.04, 0.07, 0.07, 0.23, 0.09], "other_optical_frequencies_cm-1": [44, 59, 61, 71, 76, 78, 82, 89, 89, 97, 101, 102, 123, 131, 132, 143, 151, 197, 200, 232, 238, 258, 262, 280, 283, 306, 322], "highest_polar_longitudinal_frequency_cm-1": 331}, "ground_state": {"method": "r²SCAN+rVV10", "program": "dft", "energy_above_hull_meV_per_atom": 0, "magnetic_order": "none"}, "notes_on_the_results": {"notes": ["The least direct gap is only 1.48 eV in r²SCAN, whose gaps are usually too narrow, so the electronic permittivity and the figures that follow from it may be too large. In our tests r²SCAN's ε∞ was 7% above measurement in GaAs, but 29% in Cu₂O, whose band edge has d states.", "Of the 9.70 that the ions add to the mean permittivity, 1.58 comes from the vibration at 52 cm⁻¹ (kinetic energy 70% Ba and 21% In), 1.47 from that at 226 cm⁻¹ (82% P and 17% In) and 1.24 from that at 153 cm⁻¹ (88% P and 10% In). The polar vibrations' mean frequency, weighted by what each adds and taken over inverse squares, is 100 cm⁻¹.", "The lowest optical vibration's kinetic energy is 97% Ba, and the highest one's 93% P.", "The structure's symmetry forbids piezoelectricity.", "The remaining notes are on the crystal's structure and ground state.", "Learned potentials relaxed some other structures of this formula and put them higher, and DFT didn't calculate them, so one may still be lower."]}, "run_times": {"this_property": ["r²SCAN+rVV10 finite-difference Γ-point phonons with their ground state (18 atoms, 48 k-points): 4.1 min on 16 vCPUs (AMD EPYC).", "r²SCAN DFPT permittivity and Born charges with their ground state (18 atoms, 48 k-points, further k-points of its own for the field's response): 3.0 min on 16 vCPUs (AMD EPYC).", "Together these used 1.9 vCPU-hours."]}}